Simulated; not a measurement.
{"fragment": "MoBr4", "formula": "MoBr4", "covered_by": "Cl*, 10 in the cell, or 7.4 a nm²", "face": "Mo₃Si(110)", "about": "Part of a network of reactions for the thermal atomic layer deposition of Mo3Si on itself. The slab was cut from the crystal at rev-vdW-DF2's lattice (a = 4.891 Å), and is 6.7 Å thick, with its lowest 44% of atoms held and Si outermost. In rev-vdW-DF2 it had the lowest surface energy of 15 endings of 5 low-index faces that aren't polar, each in its smallest cell, at chemical potentials midway between those of the film's equilibria with its two neighbouring solids. In rev-vdW-DF2's tests of this slab with Cl, CO and an adatom, a finer k-mesh than the energies' moved an energy of adsorption by up to 0.008 eV (0.5%), a wider cell (where the site was the same) by 0.005 eV (0.3%), and more held layers by 0.05 eV (3.1%), where the percentages are of those energies' mean size.", "method": "Plane-wave PAW DFT in our DFT code. rev-vdW-DF2 made the structures and vibrations, from starts that learned potentials proposed, and r²SCAN+rVV10, optB88-vdW and RPBE are single points on those structures. optB88-vdW is close kin to rev-vdW-DF2, so their agreement shows little. RPBE has no dispersion, so it binds large fragments too weakly, to the slab and to each other. A star marks what is adsorbed. Energies are electronic, with no zero-point energy unless they say so. PET-MAD ran with D3 dispersion. The slab is Mo48Si24, with its lowest 32 atoms held, in a cell of 1.35 nm² by 27.5 Å, with a dipole correction. Its k-mesh is 2×2 shifted for structures and 3×3 shifted for energies, which are extrapolated from a Gaussian smearing of 0.2 eV. Each energy had a search for lower electronic states. rev-vdW-DF2's also tested for a magnet, and the other methods have spin only where it found one. In a bond or a structure the slab's atoms are marked (s) and the layer's (l), and z is from the slab's highest atom under the layer alone. Atoms count as bonded within 1.22 times the sum of their covalent radii plus 0.1 Å, and hollows of different stacking aren't told apart. Wavenumbers are with the slab held still, so by the reduced mass the stretch of a bond to one of its atoms is too low, by up to about half where that atom is much the lighter. The layer is held still too, so the stretch of a heavy atom's bond to one of its light atoms can be several times too low. The layer's copies are spectators, and whatever the equation names is added to them. Every structure has that same count, which stay whole on the slab but are arranged anew, and its energy is taken against the layer alone, as its own search arranged it, which needn't be the lowest way. What is added can squeeze the spectators into the rest of a small cell, which can cost more than on a wide face at this coverage. Only a metal atom that is added, bare or in a complex, may bond to spectators, and not if one of its ligands is their like. Any other bond to one counts as another species, and so as another step. Whether such a layer would form, or last at a process's temperature, isn't tested here.", "the_layer_alone_in_rev-vdW-DF2": {"copies_by_their_bonds": {"Cl to 1 Mo and 1 Si": 6, "Cl to 1 Mo": 2, "Cl to 1 Si": 2}}, "known_errors": ["Against 9 binding energies of H, O and small molecules on Ru, Rh and Ir, derived from measurements, the mean absolute error was 0.33 eV (29% of the mean size) in rev-vdW-DF2, 0.49 (43%) in r²SCAN+rVV10, 0.33 (29%) in optB88-vdW and 0.29 (25%) in RPBE. In rev-vdW-DF2, all of them were too strong. RPBE's error is mostly that of NH₃ and two alkanes, which it binds too weakly or not at all. In rev-vdW-DF2, 7 differences between them of over 0.2 eV (0.61 on average) were 25% off, and 100% had the right sign. So rev-vdW-DF2 missed our pass mark (0.2 eV and 25%, with differences under 50% off and 85% right in sign). Trends between faces are barely tested. No measured case had a halogen, a precursor or a large ligand, or was on Mo or a compound.", "In all 26 whole reactions that were checked against tabulated enthalpies (of metal halides, carbonyls and RuO₄), all four methods put the way from the gaseous precursor to the film too far uphill, by a mean 1.6 to 1.9 eV a molecule (47% to 57% of the mean size). Their spread doesn't show this error, and how it's shared among the steps is unknown.", "That check is of clean faces. Among spectators only two values were checked, water's binding among O on Ru and CO's barrier to burning among O on Rh (with 0.44 of a layer, against the measured 0.5), and the mean absolute error was 0.18 eV (20% of the mean size) in rev-vdW-DF2, 0.33 (37%) in r²SCAN+rVV10, 0.18 (21%) in optB88-vdW and 0.27 (30%) in RPBE. These are too few for a pass.", "A lower arrangement may exist. A fragment that is no step's reactant has seldom had such a start.", "Of 161 random states and tops on covered faces, a search twice as long from another seed found one lower by over 0.1 eV for 29 (18%), by 1.12 eV at most, and only a higher one for 25. It found one for 1 of the 2 that had none.", "In 14 random cases with no spin in the narrower cells, VASP's r²SCAN+rVV10 gave the saddles' heights over their two ends within 0.008 eV of this program's on average (1.0% of their mean size), and 0.04 eV at worst."], "search": "The learned potential PET-MAD relaxed 56 starts, and then 96 changes to the lowest. The starts brought the free molecule down onto the layer or into a hole in it, or took its poses from the clean face, so a lower form may lie behind a barrier. Some were set aside, as it broke up (1 start). Another learned potential relaxed the lowest again. DFT relaxed 6 of the proposed structures.", "reaction": "MoBr4(g) → MoBr4*", "its_energy_eV": {"covered": {"rev-vdW-DF2": -0.91, "r²SCAN+rVV10": -0.88, "optB88-vdW": -1.03, "RPBE": 0.64, "range": "1.67 eV, 193% of their mean size (0.15 eV without RPBE)", "signs": "differ, but only by RPBE's"}, "clean": {"rev-vdW-DF2": -3.6, "r²SCAN+rVV10": -3.33, "optB88-vdW": -3.52, "RPBE": -1.73}}, "rise_from_the_clean_face_eV": {"rev-vdW-DF2": 2.69, "r²SCAN+rVV10": 2.45, "optB88-vdW": 2.49, "RPBE": 2.37, "range": "0.32 eV, 13% of their mean size (0.24 eV without RPBE)", "signs": "agree"}, "in_rev-vdW-DF2": {"bonded": "Br to 1 Mo; Mo to a spectator's Cl (×2)", "bonded_on_the_clean_face": "Mo to 3 Mo and 1 Si; Br to 1 Mo (×2); Br to 1 Si (×2)", "bonds_to_the_slab_Å": {"Br2–Mo(s)": [2.6]}, "own_bonds_Å": {"Mo1–Br2": 2.67, "Mo1–Br3": 2.42, "Mo1–Br4": 2.44, "Mo1–Br5": 2.43}, "bader_charge_e": 0.12, "bader_charges_e": {"Mo1": 1.56, "Br2": -0.42, "Br3": -0.33, "Br4": -0.35, "Br5": -0.34}, "work_function_eV": {"the_layer_alone": 5.65, "with_it": 5.88}, "moment_of_the_cell_μB": 1.69, "wavenumbers_cm-1": "31 33 40 59 68 72 82 93 105 127 135 174 257 258 270", "to_the_nearest_spectators_Å": ["Mo1–Cl(l) 2.49", "Mo1–Cl(l) 2.50", "Br2–Cl(l) 3.33"], "structure_Å": "Mo1 0.00 0.00 3.60; Br2 1.20 -1.70 1.93; Br3 2.08 0.59 4.68; Br4 -0.46 -1.94 5.01; Br5 -1.57 1.48 4.71; Mo(s) 1.12 -1.41 -0.65; Cl(l) 0.40 1.78 1.91; Cl(l) -1.86 -0.69 2.08; Cl(l) 3.94 0.13 1.49"}, "notes": ["MoBr4* is bound differently on the clean face (Mo to 3 Mo and 1 Si; Br to 1 Mo (×2); Br to 1 Si (×2)), so the two faces' values are of unlike states."], "doubts": ["Some of these results are doubtful; see the notes after them."], "notes_on_the_results": {"doubts": ["On PET-MAD 58 of 112 starts of MoBr4* on the clean face broke up, so it may split as it lands. Its state is only the lowest that stayed whole."]}, "run_times": ["a search for a fragment's layers with the learned potential PET-MAD (92 atoms): 3,029 s on 16 vCPUs (AMD EPYC).", "anneals by molecular dynamics, and relaxations with a learned potential, and not DFT (82 atoms): 42 s on one shared H100.", "relaxations with a learned potential, and not DFT, 2 runs (82 to 87 atoms): 2 s each on one shared H100.", "rev-vdW-DF2 relaxation of a slab in our DFT code, 11 runs (82 to 87 atoms): 70 to 810 s each on 16 vCPUs (AMD EPYC, Intel Xeon).", "rev-vdW-DF2 single point on a slab in our DFT code, with a search for lower electronic states, 5 runs (82 to 87 atoms): 28 to 912 s each on 16 vCPUs (AMD EPYC, Intel Xeon).", "a search for a fragment's poses with the learned potential PET-MAD (77 atoms): 1,375 s on 16 vCPUs (AMD EPYC).", "a search for a fragment's poses among spectators with the learned potential PET-MAD (87 atoms): 999 s on 16 vCPUs (AMD EPYC).", "r²SCAN+rVV10 single point on a slab in our DFT code, with a search for lower electronic states, 3 runs (82 to 87 atoms): 188 to 649 s each on 16 vCPUs (AMD EPYC).", "optB88-vdW single point on a slab in our DFT code, with a search for lower electronic states, 3 runs (82 to 87 atoms): 150 to 265 s each on 16 vCPUs (AMD EPYC, Intel Xeon).", "RPBE single point on a slab in our DFT code, with a search for lower electronic states, 3 runs (82 to 87 atoms): 58 to 286 s each on 16 vCPUs (AMD EPYC, Intel Xeon).", "rev-vdW-DF2 force constants of an adsorbate by finite differences in our DFT code (87 atoms): 684 s on 16 vCPUs (AMD EPYC).", "rev-vdW-DF2 relaxation with a molecule's height held in our DFT code, with the learned potential PET-MAD choosing the steps (87 atoms): 284 s on 16 vCPUs (AMD EPYC)."]}